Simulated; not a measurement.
{"formula": "Li8NbO6", "space_group": "P-1", "property": "effective masses", "method": {"name": "r²SCAN without spin–orbit coupling or phonons, as the bare bands' conductivity masses, averaged over each edge's carriers at 300 K", "program": "The DFT code and BoltzTraP2 26.3.1", "known_error": "We have no test on magnets or on bands as narrow as its electrons' and holes', whose masses depend strongly on the functional, and whose real carriers often hop as small polarons."}, "notes": ["A carrier's mass is the harmonic mean over directions.", "The distance to the next band is the least at one k-point, among the states within 0.1 eV of the edge.", "The moments are held in their order, which a real crystal may have lost at 300 K. Another order, even of nearly the same energy, can halve or double a heavy mass.", "Values are capped at 50 mₑ. A heavier mass is only rough, and the interpolation's noise can make it far too light.", "The remaining notes are on the crystal's structure and ground state.", "r²SCAN can choose the wrong magnetic order, or give one to a crystal that really has none."], "caution": "Some of these results are doubtful; see the notes after them.", "structure": {"cell": {"a": 5.332, "b": 5.453, "c": 5.923, "alpha": 91.19, "beta": 115.77, "gamma": 118.99}, "sites": [["Li", "2i", 0.1283, 0.2356, 0.637], ["Li", "2i", 0.263, 0.496, 0.3671], ["Li", "2i", 0.2999, 0.6317, 0.9748], ["Li", "2i", 0.4117, 0.8973, 0.6461], ["Nb", "1a", 0, 0, 0], ["O", "2i", 0.1298, 0.9057, 0.754], ["O", "2i", 0.1564, 0.7628, 0.2437], ["O", "2i", 0.4812, 0.3912, 0.2403]], "relaxed_in": "r²SCAN", "starting_structure": "a calculated one from the Materials Project"}, "values": {"electron_mass_mₑ": 6.9, "electron_masses_by_direction_mₑ": {"along a": 2.6, "at 10° from the normal to the ab plane": 37, "at 27° from the normal to the ac plane": "over 50"}, "electron_density_of_states_mass_mₑ": 7.4, "effective_density_of_conduction_states_at_300_K_per_cm3": 5e+20, "distance_to_the_next_conduction_band_of_its_spin_eV": 0.17, "hole_mass_mₑ": 16, "hole_masses_by_direction_mₑ": {"at 45° from the normal to the ab plane": 8.8, "at 26° from the normal to the ac plane": 16, "at 24° from a": "over 50"}, "hole_density_of_states_mass_mₑ": 12, "effective_density_of_valence_states_at_300_K_per_cm3": 1e+21, "distance_to_the_next_valence_band_of_its_spin_eV": "over 3"}, "ground_state": {"method": "r²SCAN", "program": "dft", "energy_above_hull_meV_per_atom": 57, "magnetic_order": "antiferromagnetic"}, "notes_on_the_results": {"notes": ["Electrons: 2.57 mₑ along a, 36.9 at 10° from the normal to the ab plane and 54 at 27° from the normal to the ac plane, with a harmonic mean of 6.90. Their density-of-states mass, with all bands and valleys, is 7.36 mₑ. At the edge's own wavevector, the next band of its spin lies 0.23 eV higher. Among the states within 0.1 eV of the edge, that vertical distance falls to about 0.17 eV.", "Holes: 8.83 mₑ at 45° from the normal to the ab plane, 16.2 at 26° from the normal to the ac plane and 75 at 24° from a, with a harmonic mean of 15.9. Their density-of-states mass, with all bands and valleys, is 11.8 mₑ. At the edge's own wavevector, the next band of its spin lies 3.97 eV lower. Among the states within 0.1 eV of the edge, that vertical distance falls to about 3.71 eV.", "The gap of these bands, 0.70 eV, is well under HSE06's, 1.95, so their edges may be other states than the real ones, or have other shapes.", "The magnetic cell is twice as large as the crystal's primitive cell. That folds the bands, so the next band can be the same one, brought from another wavevector.", "The remaining notes are on the crystal's structure and ground state.", "Without a U, the gap in r²SCAN of a compound with moments on an open d shell can be several times too narrow."]}, "run_times": {"this_property": ["r²SCAN single point with band energies, 4 runs (30 atoms, 162 k-points, spin-polarised): from 26 s (bands at 114 k-points) to 46 s (bands at 320 k-points) on 16 vCPUs (AMD EPYC), summing to 2.3 min.", "BoltzTraP2, band interpolation and Boltzmann transport (30 atoms, 8 bands, 379 irreducible k-points): 4 s on 4 vCPUs (AMD EPYC).", "Together these used 37 vCPU-minutes."]}}